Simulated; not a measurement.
{"formula": "La4IrAu2", "space_group": "C2/m", "property": "magnetic ground state among collinear orders", "method": {"name": "r²SCAN", "program": "dft", "known_error": "On metals with no moment on V to Ni or in an f shell in our tests, it told rightly whether a magnet has a net moment or is an antiferromagnet in 4 of 7, gave moments to 7 of 18 that have no magnetic order, and made weak magnets' moments several times too large. Its competing phases and elements may have used any of our builds. Put on one zero, their energies agreed within 0.13 meV per atom in nine of ten, but about one magnetic run in fifty ended in another state."}, "notes": ["The moments are spins alone, and a site's is that within a sphere whose radius is about 0.4 of its atom's shortest bond.", "A label such as La1 counts that element's sites, in the structure's order.", "The values with spin–orbit coupling rest on a further run, with no atom moved and the spins started along c. All the others leave it out.", "The polarisation is averaged over about 0.1 eV."], "caution": "Some of these results are doubtful; see the notes after them.", "structure": {"cell": {"a": 14.771, "b": 4.589, "c": 6.412, "beta": 100.04}, "sites": [["La", "4i", 0.1575, 0, 0.3136], ["La", "4i", 0.4178, 0, 0.1911], ["Ir", "2a", 0, 0, 0], ["Au", "4i", 0.2302, 0, 0.8415]], "relaxed_in": "r²SCAN", "starting_structure": "a calculated one from the Alexandria database"}, "values": {"magnetic_order": "ferromagnetic", "kind_of_order_is_decided_in_this_method": false, "net_moment_μB_per_formula_unit": 0.79, "magnetisation_T": 0.043, "site_moments_μB": {"La1": 0.04, "La2": 0.04}, "spin_polarisation_at_fermi_level_percent": 19, "with_spin_orbit": {"net_spin_moment_μB_per_formula_unit": 0.69}, "without_it_on_the_same_k_points": {"net_spin_moment_μB_per_formula_unit": 0.79}, "list_of_orders": [{"order": "parallel spins", "energy_meV_per_magnetic_atom": 0}, {"order": "no moments", "energy_meV_per_magnetic_atom": 6.1}]}, "ground_state": {"method": "r²SCAN", "program": "dft", "energy_above_hull_meV_per_atom": 60}, "notes_on_the_results": {"notes": ["By their coarse meshes of k-points, the list's energies can be several meV off.", "The magnetic order is undecided, since the lowest states are too close to rank with confidence. One of them has no moments, and the values are for another. DFT often gives a metal weak moments that the real one lacks, so this one's may not be real.", "No state is clearly lower than this one, of those found from eight collinear starts. The list's distances and energies, per La or Ir atom, are from rougher runs with fewer k-points, on the structure relaxed from parallel spins. With the two compared states relaxed and with the full k-points, the best other state lies 3.9 meV per La or Ir atom higher. Most of the moment lies outside the spheres of the atoms that count as magnetic, so these energies aren't couplings between those atoms' spins. One rougher run, whose opposed spins are slight within the atomic spheres, ended 2.2 meV per La or Ir atom above parallel spins, and isn't counted among the other states."]}}